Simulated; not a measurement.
{"formula": "BaEr2Si3O10", "space_group": "P2_1/m", "property": "elastic stiffness", "method": {"name": "r²SCAN, from the stresses under strains of about 1% with the atoms relaxed, at 0 K", "program": "our DFT code", "known_error": "In our tests of r²SCAN on semiconductors and insulators without moments, the bulk modulus was typically 6% from the measured one (167 crystals), and the shear modulus 4%, mostly too high (57)."}, "notes": ["The constants are the independent ones, in Voigt's notation, with x along a and y in the plane of a and b.", "The first three moduli are a polycrystal's, as Hill's means of Reuss's and Voigt's bounds, and they give the sound speeds and the Debye temperature. The hydrostatic bulk modulus is a single crystal's, in the limit of zero pressure. The minimum conductivity is Cahill's estimate of what vibrations alone would carry in the same solid fully disordered, at high temperature, and isn't the crystal's.", "An elastically stable crystal can still have unstable vibrations.", "With 4f held in the core, any softening from those electrons' order or their response to a strain is left out. In our tests on 19 such crystals of trivalent lanthanides, eight of them elements, the bulk modulus was typically 4% from the measured one.", "The remaining notes are on the crystal's structure and ground state.", "Er is calculated as trivalent, with its 4f electrons held in the core, so their moment and levels are left out. Its PAW file is pslibrary's, regenerated with an added f projector that was set by agreement with VASP.", "The gap in r²SCAN is usually too narrow, but the 4f levels that are left out, above all Pr's and Tb's, can really lie inside a wide gap, and make the real one narrower still."], "structure": {"cell": {"a": 5.376, "b": 12.154, "c": 6.822, "beta": 106.68}, "sites": [["Ba", "2e", 0.2396, 0.25, 0.4812], ["Er", "4f", 0.1549, 0.5999, 0.1823], ["Si", "2e", 0.4196, 0.25, 0.0119], ["Si", "4f", 0.3048, 0.5599, 0.7131], ["O", "2e", 0.1241, 0.25, 0.8637], ["O", "2e", 0.634, 0.25, 0.8881], ["O", "4f", 0.1034, 0.5488, 0.8528], ["O", "4f", 0.1612, 0.6207, 0.5008], ["O", "4f", 0.438, 0.056, 0.6924], ["O", "4f", 0.4519, 0.1426, 0.162]], "relaxed_in": "r²SCAN", "starting_structure": "a measured one from the Crystallography Open Database"}, "values": {"bulk_modulus_GPa": 106, "shear_modulus_GPa": 46.4, "young_modulus_GPa": 121, "poisson_ratio": 0.31, "elastically_stable": true, "elastic_constants_GPa": {"C11": 169, "C12": 74.7, "C13": 76.8, "C22": 144, "C23": 61.9, "C33": 236, "C44": 32.5, "C55": 58.3, "C66": 58.9, "C15": -13.6, "C25": 10.5, "C35": -27.4, "C46": 21.3}, "density_g_per_cm3": 5.57, "hydrostatic_bulk_modulus_GPa": 104, "bulk_modulus_bounds_GPa": [104, 108], "shear_modulus_bounds_GPa": [40.5, 52.3], "universal_anisotropy_index": 1.5, "bulk_over_shear_modulus": 2.29, "young_moduli_along_x_y_z_GPa": [118, 99.8, 182], "linear_compressibilities_along_x_y_z_per_TPa": [3.08, 4.34, 2.21], "longitudinal_sound_speed_km_per_s": 5.49, "transverse_sound_speed_km_per_s": 2.88, "mean_sound_speed_km_per_s": 3.23, "debye_temperature_K": 405, "minimum_lattice_thermal_conductivity_W_per_m_K": 1.1}, "ground_state": {"method": "r²SCAN", "program": "our DFT code", "energy_above_hull_meV_per_atom": 0, "magnetic_order_without_4f_moments": "none"}, "run_times": {"this_property": ["Our DFT code, r²SCAN relaxation in a fixed cell for the elastic constants, 9 runs (32 atoms, 48 k-points): from 22 s (3 steps) to 44 s (6 steps) on 16 vCPUs (AMD EPYC), summing to 5.0 min."]}}